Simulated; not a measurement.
{"molecule": "Hf(MeCp)2Me", "what": "The cross section and rate for the ionisation of methylbis(methylcyclopentadienyl)hafnium by electrons, with its polarisability, in the gas", "formula": "C13H17Hf", "ligands": {"MeCp": "methylcyclopentadienyl", "Me": "methyl"}, "about": "Each species is calculated as one molecule in vacuum, in its lowest form found. Molecules are chosen to fill series, and some have never been made.", "series": ["The ions of HfMeX2, in the gas", "The ions of Hf(MeCp)ₙMe, in the gas"], "method": {"structure": "The lowest form found of the neutral, a doublet, from starts that the learned potential OrbMol-v2 proposed. It was relaxed in ωB97X-D3(BJ), in PySCF.", "cross_section": "The binary-encounter-Bethe (BEB) model of Kim and Rudd (Phys. Rev. A 50, 3954), a formula with no fitted constant, on the binding and kinetic energies of Hartree–Fock orbitals from PySCF 2.15.1. Those are in def2-TZVP. The level with the largest share (99%) of the orbital that ωB97X-D3(BJ)'s ion lacks is moved to ωB97M-V's vertical ionisation energy, as is any that lies above that, and the others keep Hartree–Fock's energies, which are often too deep. The rates depend strongly on those levels, so they're rougher than the peak. It's the total over all the ions that a collision gives, but leaves out excitation followed by autoionisation. Orbitals of like energies are listed together. Atoms beyond Ne have that basis uncontracted, and SBKJC core potentials, after Huo and Kim (Chem. Phys. Lett. 319, 576). Ionisation from those cores is left out.", "on_G₀W₀'s_levels": "The same sum, on ωB97X-D3(BJ)'s orbitals in that basis, with their binding energies from PySCF's G₀W₀ (density-fitted, by analytic continuation), and with no level moved. Each estimates a band of the photoelectron spectrum, without spin–orbit coupling, though beyond about 20 eV a real band often breaks up into satellites. Levels that DFT puts deeper than 40 eV only keep DFT's energies, and are marked so. A level's make-up is Löwdin's, in the free atoms' orbitals. Each spin has levels of its own, which only roughly stand for the ion's multiplets.", "dipole_and_polarisability": "ωB97M-V without its VV10 term, in PySCF, with all electrons in x2c-TZVPPall and diffuse functions. The polarisability is the electronic part alone, from the dipole in small static fields."}, "checks_against_measurements": ["On 1 measured peak cross section of a transition metal's compound, BEB on Hartree–Fock's levels is off by 0.30 Å² (2.0%), but that is too few to judge. BEB on G₀W₀'s levels is off by 9.7%.", "The rates, and the cross sections away from the peak, aren't checked.", "On 23 measured first photoelectron bands of transition metals' compounds (mostly closed shells), G₀W₀ is off by a mean of 0.25 eV (2.6%) and at most 0.7 eV, which passes the limit of 5% that was set beforehand. Their deeper levels aren't checked.", "On 16 measured polarisabilities (of hydrides, halides, three metallocenes and OsO4), ωB97M-V is off by a mean of 0.31 Å³ (3.6%), which passes the limit of 6% that was set beforehand, as do its trends. It had no case like this one, so this counts as unchecked."], "vertical_ionisation_energy_eV": {"ωB97M-V": 5.44, "PBE0-D3(BJ)": 5.47, "r²SCAN-D4": 5.58, "B2GP-PLYP-D3(BJ)": 5.43}, "Hartree–Fock_orbitals_[binding_eV,kinetic_eV,electrons]": [[6.2, 27.4, 1, "moved to the ionisation energy"], [8.6, 31.0, 2], [9.0, 29.2, 3], [9.2, 29.9, 1], [9.4, 29.1, 2], [9.6, 29.9, 2], [13.4, 28.3, 6], [13.7, 32.6, 4], [14.1, 38.2, 4], [14.5, 26.0, 2], [14.8, 35.0, 5], [15.0, 33.9, 3], [15.7, 28.6, 4], [15.9, 24.6, 3], [16.1, 23.8, 1], [18.5, 30.9, 4], [19.7, 32.9, 4], [20.3, 35.0, 4], [23.6, 32.3, 2], [24.5, 39.0, 4], [26.2, 40.9, 4], [27.7, 38.1, 4], [31.9, 38.6, 4], [42.7, 43.4, 2], [43.7, 42.3, 4], [79.8, 33.0, 2], [305.5, 435.9, 26]], "BEB_cross_section_Å²": {"8 eV": 0.783, "10 eV": 2.04, "12 eV": 4.16, "15 eV": 7.44, "20 eV": 14.6, "30 eV": 25.1, "50 eV": 33.4, "70 eV": 35.0, "100 eV": 33.8, "200 eV": 26.5, "500 eV": 15.4, "1000 eV": 9.31}, "its_peak": {"eV": 71, "Å²": 35.0}, "BEB_rate_coefficient_for_Maxwellian_electrons_m³_per_s": {"kT = 2 eV": {"value": 2.8e-15, "with_the_methods'_highest_and_lowest_ionisation_energies": [2.7e-15, 2.8e-15]}, "kT = 3 eV": {"value": 1.3e-14, "with_the_methods'_highest_and_lowest_ionisation_energies": [1.3e-14, 1.3e-14]}, "kT = 5 eV": {"value": 6.2e-14, "with_the_methods'_highest_and_lowest_ionisation_energies": [6.1e-14, 6.3e-14]}, "kT = 10 eV": {"value": 2.7e-13, "with_the_methods'_highest_and_lowest_ionisation_energies": [2.7e-13, 2.7e-13]}}, "on_G₀W₀'s_levels": {"G₀W₀_levels_[binding_eV,kinetic_eV,electrons,make-up]": [[5.4, 27.9, 1, "72% Hf 5d"], [8.4, 32.8, 2, "82% C 2p"], [8.6, 30.6, 4, "86% C 2p"], [8.9, 31.8, 2, "74% C 2p"], [9.1, 30.7, 2, "80% C 2p"], [12.5, 31.1, 10, "69% C 2p, 27% H 1s"], [12.7, 38.2, 4, "86% C 2p"], [13.4, 29.5, 2, "72% C 2p, 24% H 1s"], [13.4, 35.5, 4, "75% C 2p, 22% H 1s"], [13.6, 33.7, 4, "70% C 2p, 26% H 1s"], [14.5, 29.2, 4, "62% C 2p, 32% H 1s"], [14.6, 24.8, 4, "75% C 2p"], [16.6, 32.8, 4, "62% C 2p, 22% H 1s"], [17.6, 32.4, 4, "53% C 2p, 24% H 1s"], [18.0, 35.7, 4, "51% C 2p, 23% C 2s"], [20.5, 33.0, 2, "50% C 2s, 41% H 1s"], [21.3, 40.0, 4, "46% C 2s, 29% C 2p"], [22.3, 41.6, 4, "54% C 2s, 30% C 2p"], [23.8, 38.7, 4, "56% C 2s, 24% C 2p"], [26.8, 39.2, 4, "64% C 2s, 23% C 2p"], [38.6, 42.9, 4, "96% Hf 5p"], [39.0, 42.5, 2, "96% Hf 5p"], [71.8, 33.5, 2, "96% Hf 5s", "DFT's"], [279.5, 435.4, 26, "99% C 1s", "DFT's"]], "BEB_cross_section_Å²": {"8 eV": 0.824, "10 eV": 2.5, "12 eV": 4.72, "15 eV": 9.35, "20 eV": 17.9, "30 eV": 29.8, "50 eV": 38.7, "70 eV": 40.0, "100 eV": 38.3, "200 eV": 29.7, "500 eV": 17.2, "1000 eV": 10.3}, "its_peak": {"eV": 68, "Å²": 40.0}, "BEB_rate_coefficient_for_Maxwellian_electrons_m³_per_s": {"kT = 2 eV": 3.3e-15, "kT = 3 eV": 1.6e-14, "kT = 5 eV": 7.5e-14, "kT = 10 eV": 3.2e-13}, "agreement": "Its first level, at 5.36 eV, is 1% below ωB97M-V's vertical ionisation energy without its spin–orbit shift. Its peak is 14% above that on Hartree–Fock's levels, and its rate at kT = 3 eV is 20% above theirs."}, "in_ωB97M-V": {"dipole_moment_D": 1.2, "mean_polarisability_Å³": 26.9}, "atoms_in_ωB97X-D3(BJ)_Å": "Hf 0.000 0.000 0.000; C -1.688 -1.373 -1.234; C -1.156 -2.222 -0.236; C -1.909 -2.831 0.913; C 0.229 -2.400 -0.519; C 0.531 -1.681 -1.711; C -0.652 -1.022 -2.145; H -2.719 -1.018 -1.271; H -1.258 -2.963 1.790; H -2.304 -3.822 0.635; H -2.758 -2.199 1.211; H 0.915 -3.030 0.047; H 1.500 -1.643 -2.207; H -0.764 -0.416 -3.044; C 1.685 1.615 -0.857; C 1.022 2.294 0.200; C 0.192 3.540 0.069; C 1.297 1.587 1.396; C 2.140 0.476 1.094; C 2.393 0.512 -0.304; H 1.680 1.919 -1.905; H 0.823 4.437 0.184; H -0.592 3.579 0.838; H -0.293 3.593 -0.917; H 0.904 1.843 2.381; H 2.571 -0.221 1.812; H 3.019 -0.188 -0.857; C -1.724 0.627 1.341; H -1.756 1.692 1.625; H -2.734 0.342 1.003; H -1.545 0.068 2.285", "run_times": ["ωB97X-D3(BJ) relaxations of a neutral species, with its vibrations, and its single points in four functionals and with spin–orbit coupling, and its ions at that structure, its Hartree–Fock orbitals and its dipole in small fields, in PySCF (31 atoms): 3,848 s on 16 vCPUs (AMD EPYC).", "ωB97X-D3(BJ) single points of a neutral and its cation, with the neutral's Hartree–Fock orbitals and G0W0 levels, in PySCF (31 atoms): 1,150 s on 32 vCPUs (Intel Xeon)."]}